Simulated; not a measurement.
{"formula": "BaAgCmSe3", "space_group": "Cmcm", "property": "band gap", "method": {"name": "HSE06, without phonons or spin–orbit coupling, but for the values that name the coupling", "program": "dft", "known_error": "We have no test on such magnets, and in our tests on four magnetic dioxides of actinides HSE06 missed the measured gap by 0.3 eV on average."}, "notes": ["Whether the gap is direct is judged in the zone of the magnetic cell, which is twice as large as the crystal's primitive cell and folds its bands.", "That is with the moments along c, and is only an estimate, since a magnet's band edges may be other states in the two methods.", "The remaining notes are on the crystal's structure and ground state.", "Nearly all the compounds of Cm from which the hull is built are copies of like elements' compounds, so a missing competing phase is likelier than usual.", "r²SCAN+rVV10 can choose the wrong magnetic order, or give one to a crystal that really has none."], "caution": "The crystal's structure or ground state is in some doubt; see the notes after the results.", "values": {"band_gap_eV": 2.14, "gap_type": "indirect", "least_direct_gap_eV": 2.4, "band_gap_with_spin_orbit_eV": 1.99}, "structure": {"cell": {"a": 4.296, "b": 14.134, "c": 10.801}, "sites": [["Ag", "4c", 0, 0.4697, 0.25], ["Ba", "4c", 0, 0.7502, 0.25], ["Cm", "4a", 0, 0, 0], ["Se", "4c", 0, 0.0799, 0.25], ["Se", "8f", 0, 0.3614, 0.0532]], "relaxed_in": "r²SCAN+rVV10", "starting_structure": "a guess, made by putting other elements into another crystal's structure, with its cell estimated from like compounds, by learned potentials and a fit to DFT's volumes"}, "ground_state": {"method": "r²SCAN+rVV10", "program": "dft", "energy_above_hull_meV_per_atom": 0, "band_gap_eV": 1.73, "band_gap_with_spin_orbit_eV": 1.58, "magnetic_order": "antiferromagnetic"}, "notes_on_the_results": {"notes": ["The gap with spin–orbit coupling is HSE06's, less the 0.15 eV that the coupling takes from the gap in r²SCAN+rVV10 on this structure.", "The remaining notes are on the crystal's structure and ground state.", "The ground state's band edges weren't searched for again with spin–orbit coupling, so its gap with that may be too wide."]}, "run_times": {"this_property": ["HSE06 single point with band energies (24 atoms, 12 k-points, bands at 6 k-points, spin-polarised): 13 min on 32 vCPUs (Intel Xeon).", "PBEsol+U single point (24 atoms, 4 k-points, spin-polarised): 55 s on 4 vCPUs (Intel Xeon).", "HSE06 single point (24 atoms, 12 k-points, spin-polarised): 8.9 min on 32 vCPUs (Intel Xeon).", "Together these used 12 vCPU-hours."]}}